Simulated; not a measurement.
{"formula": "C16H12AgClN2O4S", "space_group": "P-1", "property": "orbital make-up of the electronic states", "method": {"name": "r²SCAN+rVV10, with Löwdin's projections of the states", "program": "our DFT code", "known_error": "In our tests on 61 crystals, our DFT code and VASP agreed within 0.05 eV on a centre and 1 point on a share nine times in ten, but another choice of orbitals often changes a share by 10 to 60% of itself, and typically moves a centre by 0.1 eV, or by 0.3 for an early metal's d and 0.7 for a metal's p."}, "notes": ["Our DFT code projects the states on free atoms' orbitals, made orthogonal by Löwdin's method, and our own script averages over energy, so counts and shares are approximate.", "A shell's centre is the mean energy of the middle 80% of its filled states, over all its element's atoms, and its marks are the means around their 10% and 90% points. Its count includes its share of the bonds, so a formally empty shell has one too.", "What a shell has below the lowest energy that is counted, as in the 2s bands of N, O and F, is left out, so its count can be short.", "Energies are from the valence-band top, and states are counted down to −12 eV. A shell may have gaps between its marks, so its centre is a mean and needn't be a level. Weight in a distant band can pull a mark far out, and the centre too.", "The shares of the highest filled and the lowest empty state are means over any states that are degenerate with them. Those within 0.3 eV can differ, since a flatter band nearby can outweigh that state.", "The rest of the states lies in shells that aren't named, such as most elements' outer s, or in no orbital, as between the atoms. Most metals' empty p shells aren't projected on, so their neighbours' counts and shares take in part of that weight.", "The remaining notes are on the crystal's structure and ground state.", "r²SCAN+rVV10 puts Cu's and Ag's filled d levels too high, so such a compound's gap is typically 0.6 to 1.1 eV too narrow, and can close."], "structure": {"cell": {"a": 7.025, "b": 8.065, "c": 16.248, "alpha": 103.11, "beta": 90.8, "gamma": 116.12}, "sites": [["Ag", "2i", 0.1791, 0.0431, 0.2439], ["C", "2i", 0.0468, 0.4226, 0.3579], ["C", "2i", 0.08, 0.3417, 0.4208], ["C", "2i", 0.1206, 0.6993, 0.7169], ["C", "2i", 0.1692, 0.6181, 0.3661], ["C", "2i", 0.1667, 0.3973, 0.1629], ["C", "2i", 0.2112, 0.3084, 0.008], ["C", "2i", 0.2293, 0.4539, 0.4919], ["C", "2i", 0.2774, 0.3354, 0.0935], ["C", "2i", 0.3219, 0.7318, 0.4361], ["C", "2i", 0.317, 0.255, 0.9441], ["C", "2i", 0.3505, 0.6501, 0.4995], ["C", "2i", 0.397, 0.8296, 0.0976], ["C", "2i", 0.444, 0.7524, 0.9484], ["C", "2i", 0.4504, 0.3041, 0.1145], ["C", "2i", 0.4978, 0.7674, 0.5737], ["C", "2i", 0.5104, 0.7764, 0.0339], ["O", "2i", 0.1237, 0.2853, 0.7576], ["O", "2i", 0.1515, 0.1396, 0.6167], ["O", "2i", 0.4116, 0.4535, 0.6869], ["O", "2i", 0.3953, 0.1884, 0.7329], ["N", "2i", 0.2983, 0.8714, 0.147], ["N", "2i", 0.3855, 0.1357, 0.3649], ["H", "2i", -0.0141, 0.1898, 0.4147], ["H", "2i", 0.0774, 0.3329, 0.9911], ["H", "2i", 0.0787, 0.4668, 0.1422], ["H", "2i", 0.1432, 0.6825, 0.3182], ["H", "2i", 0.185, 0.6165, 0.7414], ["H", "2i", 0.2513, 0.8211, 0.7017], ["H", "2i", 0.2512, 0.3925, 0.5417], ["H", "2i", 0.2803, 0.4938, 0.2192], ["H", "2i", 0.2695, 0.24, 0.8781], ["H", "2i", 0.3109, 0.7781, 0.932], ["H", "2i", 0.4178, 0.8824, 0.4413], ["H", "2i", 0.4966, 0.6719, 0.819], ["S", "2i", 0.0279, 0.8133, 0.807], ["Cl", "2i", 0.2718, 0.2658, 0.6975]], "relaxed_in": "r²SCAN+rVV10", "starting_structure": "a measured one from the Crystallography Open Database"}, "values": {"filled_shells": {"Ag 4d": {"electrons_per_atom": 9.8, "centre_eV": -1.71, "lower_mark_eV": -4.0, "upper_mark_eV": -0.6}, "C 2p": {"electrons_per_atom": 2.8, "centre_eV": -4.84, "lower_mark_eV": -9.5, "upper_mark_eV": -1.2}, "O 2p": {"electrons_per_atom": 4.7, "centre_eV": -3.35, "lower_mark_eV": -8.0, "upper_mark_eV": -0.9}, "N 2p": {"electrons_per_atom": 3.6, "centre_eV": -4.11, "lower_mark_eV": -5.9, "upper_mark_eV": -1.6}, "H 1s": {"electrons_per_atom": 0.7, "centre_eV": -5.7, "lower_mark_eV": -9.9, "upper_mark_eV": -2.9}, "S 3p": {"electrons_per_atom": 3.9, "centre_eV": -2.83, "lower_mark_eV": -6.4, "upper_mark_eV": -0.1}, "Cl 3p": {"electrons_per_atom": 1.4, "centre_eV": -7.87, "lower_mark_eV": -8.0, "upper_mark_eV": -6.4}}, "shares_within_0.3_eV_of_the_valence_band_top_percent": {"S 3p": 44, "Ag 4d": 26, "C 2p": 16, "O 2p": 4, "H 1s": 4, "N 2p": 2, "the rest": 5}, "shares_within_0.3_eV_of_the_conduction_band_bottom_percent": {"C 2p": 73, "N 2p": 17, "S 3p": 3, "H 1s": 1, "Ag 4d": 1, "the rest": 6}, "shares_of_the_highest_filled_state_percent": {"S 3p": 45, "Ag 4d": 24, "C 2p": 18, "H 1s": 3, "O 2p": 3, "N 2p": 2, "the rest": 4}, "shares_of_the_lowest_empty_state_percent": {"C 2p": 72, "N 2p": 18, "S 3p": 2, "H 1s": 2, "Ag 4d": 1, "the rest": 6}}, "ground_state": {"method": "r²SCAN+rVV10", "program": "our DFT code", "energy_above_hull_meV_per_atom": 496, "magnetic_order": "none"}, "notes_on_the_results": {"notes": ["The remaining notes are on the crystal's structure and ground state.", "Its volume ends 5% smaller than in the measured structure from which it began. The calculation leaves out thermal and zero-point expansion."]}, "run_times": {"this_property": ["Our DFT code, r²SCAN+rVV10 single point with density of states (74 atoms, 48 k-points, 288-point k-mesh for the density of states): 5.5 min on 16 vCPUs (AMD EPYC)."]}}